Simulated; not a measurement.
{"material": "amorphous SiO₂/largely crystalline HfO₂ with an oxide layer of 50% La and 50% Zr", "family": "dipole layers between amorphous silica and largely crystalline hafnia", "design": {"dopant": "Zr", "codopant": "La", "share": 50}, "added_cations_1e14_per_cm2": {"La": 3.63, "Zr": 3.63}, "method": "Learned potentials made this structure. NEP89 quenched the two films, and PET-MAD relaxed them, and then, with every mass set to 25 u, melted the middle of the stack at 5000 K, held it at 3200 K for 4.5 ps, cooled it to 1400 K in 9 ps and then to 100 K, and relaxed it. r²SCAN at 500 eV (PAW, Γ point, dipole correction) then relaxed it for up to 12 steps, towards 0.12 eV/Å. Atoms tagged 0 stayed where the potentials put them, and those tagged 2 moved as one body. The undoped stacks' and crystalline oxides' values were calculated beforehand in the DFT code, with the same PAW files. A threshold shift is the vacuum step of a blank, which is the same stack with a layer of HfO₂, less this stack's.", "check_against_measurements": "This method missed its check: for six elements, differences between mean shifts were 0.32 V off, where 0.25 was allowed and predicting no change gives 0.44. That supports a large change's direction, and not its size. The other quantities are unchecked. No measured shift was compared for Zr.", "limits": "There is no silicon channel, gate metal or fixed charge, and the layer was put at the interface by hand. The potentials have no explicit long-range electrostatics. PET-MAD's energies favour large dipoles more than r²SCAN's do, so it probably exaggerates differences between layers. The slab's free faces can set its gap. The melt's height is fixed by an assumed volume for each oxide, which the added thickness mostly repeats.", "note": "This is one small glass. Its step scatters from glass to glass by 0.6 to 1.2 V, depending on the layer, so only the mean of many is a prediction. A state's shares are as the DFT code divides it among the atoms, and another division would give other shares.", "zero_of_the_shifts": "The blank only adds HfO₂ to HfO₂, which should shift nothing, yet its vacuum step lies 0.26 ± 0.05 V from that of the stack with no layer, for an unknown cause. So the zero of these shifts is unsure by about that much, and those from the blank were mostly more negative than the measured ones.", "threshold_shift_of_all_cells_V": {"mean": -0.437, "standard_error": 0.067, "cells": 128, "mean_from_the_stack_with_no_layer": -0.173}, "r2SCAN": {"vacuum_step_hafnia_less_silica_eV": -1.22, "slab_gap_eV": 3.897, "highest_filled_state_shares": {"Si": 0.0, "O": 0.95, "Hf": 0.04, "La": 0.0, "Zr": 0.0}, "lowest_empty_state_shares": {"Si": 0.01, "O": 0.29, "Hf": 0.14, "La": 0.32, "Zr": 0.24}, "threshold_shift_V": -0.633, "largest_force_left_eV_per_angstrom": 0.077, "dopants": {"La": {"effective_coordination_number": 5.42, "oxygen_bond_angstrom": 2.462, "share_of_its_oxygens_on_Si": 0.14, "share_of_its_oxygens_on_Hf": 0.81}, "Zr": {"effective_coordination_number": 5.51, "oxygen_bond_angstrom": 2.112, "share_of_its_oxygens_on_Si": 0.57, "share_of_its_oxygens_on_Hf": 0.48}}, "Si_O_Si_bridges": 42, "oxygens_on_one_Si": 13, "O_O_bonds": 0}, "structure_from_the_learned_potentials": {"cell_angstrom": [10.5, 10.5, 29.0], "elements": "Si Si Si O O O O O Si O O O O O O O O O Si O Si O O O Si O O O O O Si O Si O O Si Si O Si Si Si O O O Si O O O Si O O Si O Si Si O O O O O O O O Si O O O Si Si O Si Si Hf O O Hf Hf O Hf O O O O O O Hf O Hf O Hf Hf O O Hf Hf O O O O Hf O O Hf O O O O Hf Hf Hf O Hf O O O O O Hf O O O O O Hf O Hf Hf O Hf O O O Hf O Hf O O O O O Hf O O O La Zr O O Zr O O La O O O O La O La O Zr Zr O O O O", "tags": "1010001100100101101101001010101101011000111101100110110100011001010110001221222122211212222212121222111211211122111121211121212211112222212111211111111111111111111111", "positions_angstrom": [[5.116, 9.394, 10.536], [5.356, 6.507, 5.759], [5.486, 1.656, 9.084], [4.18, 5.397, 5.598], [1.628, 4.806, 5.526], [1.114, 8.47, 7.693], [4.807, 2.673, 10.17], [8.136, 5.87, 12.439], [8.049, 5.33, 5.97], [6.78, 2.412, 8.423], [10.347, 7.883, 14.531], [6.089, 2.103, 5.907], [2.906, 4.525, 7.822], [5.038, 1.265, 12.458], [0.042, 10.028, 5.894], [8.62, 3.213, 11.614], [6.588, 4.666, 14.251], [6.75, 5.894, 5.165], [3.087, 5.557, 9.051], [5.843, 9.347, 12.021], [1.043, 8.726, 6.101], [5.533, 8.115, 9.645], [2.514, 9.02, 5.541], [9.442, 9.755, 8.227], [0.596, 1.786, 9.424], [4.476, 9.098, 7.445], [3.505, 9.367, 10.635], [7.927, 3.803, 6.479], [2.065, 0.071, 12.402], [8.487, 1.21, 6.676], [8.398, 4.775, 11.161], [2.031, 1.446, 10.134], [0.017, 8.71, 8.851], [10.263, 5.089, 11.588], [3.513, 2.834, 5.885], [10.321, 1.612, 14.48], [9.029, 1.677, 11.669], [0.571, 7.324, 5.44], [4.574, 1.642, 6.258], [4.758, 7.742, 8.279], [5.189, 4.166, 10.836], [9.81, 1.223, 10.321], [7.7, 0.79, 12.027], [5.709, 0.247, 9.849], [0.358, 5.767, 5.879], [0.473, 3.402, 9.555], [0.856, 9.31, 10.119], [5.62, 6.753, 7.341], [9.351, 6.058, 8.405], [4.419, 5.222, 9.899], [8.756, 5.105, 9.577], [4.083, 9.208, 5.864], [5.523, 6.807, 13.228], [0.96, 4.352, 10.765], [9.804, 0.37, 7.098], [9.722, 7.39, 9.242], [4.896, 7.964, 5.14], [0.142, 5.61, 7.5], [4.504, 1.344, 7.863], [6.448, 10.34, 14.274], [4.432, 3.95, 12.271], [0.369, 1.413, 7.803], [4.37, 0.25, 5.44], [6.949, 6.06, 13.538], [9.456, 5.36, 5.144], [1.848, 5.531, 10.078], [3.315, 7.041, 8.445], [1.994, 9.338, 11.282], [6.3, 0.317, 12.676], [8.207, 6.273, 7.291], [3.06, 4.377, 6.199], [7.349, 2.369, 6.887], [8.972, 7.34, 15.945], [9.876, 5.18, 23.804], [6.38, 7.986, 23.86], [8.222, 5.708, 19.511], [1.13, 9.138, 23.429], [9.878, 10.429, 23.805], [8.127, 3.887, 23.433], [0.926, 0.491, 14.955], [1.128, 7.668, 22.038], [1.127, 5.143, 21.846], [2.877, 5.18, 23.8], [0.113, 3.143, 14.926], [3.754, 9.56, 14.602], [2.878, 1.304, 22.33], [8.034, 6.8, 17.837], [8.13, 9.136, 23.433], [6.375, 2.737, 23.86], [6.377, 1.3, 22.335], [1.128, 3.888, 23.428], [8.126, 2.416, 22.047], [0.341, 1.985, 17.502], [2.879, 6.554, 22.33], [7.323, 1.372, 16.309], [4.636, 10.393, 21.847], [7.93, 0.624, 18.087], [2.879, 7.99, 23.855], [4.634, 5.144, 21.848], [4.628, 3.887, 23.43], [4.151, 5.462, 18.109], [2.915, 6.285, 20.296], [1.05, 1.784, 19.408], [8.129, 7.667, 22.044], [6.316, 1.319, 20.042], [4.559, 3.105, 18.93], [8.127, 5.14, 21.85], [1.137, 5.544, 19.494], [7.982, 2.258, 19.288], [0.173, 10.345, 16.889], [4.631, 7.668, 22.042], [9.876, 1.301, 22.333], [3.692, 4.483, 15.667], [9.063, 1.036, 15.384], [1.395, 4.829, 17.266], [6.338, 6.516, 20.091], [8.127, 10.391, 21.85], [4.813, 3.735, 14.254], [6.378, 5.178, 23.807], [9.936, 6.493, 20.244], [0.865, 10.319, 18.772], [1.961, 3.597, 19.328], [1.126, 10.393, 21.846], [10.076, 3.837, 16.856], [9.881, 7.989, 23.856], [4.578, 1.022, 18.977], [4.632, 9.138, 23.431], [1.126, 2.416, 22.039], [3.158, 3.753, 17.501], [9.666, 4.354, 18.836], [5.589, 0.416, 17.091], [9.731, 1.75, 20.199], [6.38, 6.551, 22.334], [4.629, 2.418, 22.041], [9.877, 6.552, 22.332], [6.379, 10.428, 23.809], [2.88, 10.43, 23.799], [3.264, 1.657, 17.206], [2.876, 2.74, 23.854], [4.385, 9.454, 18.96], [5.017, 4.918, 19.791], [2.861, 1.048, 20.121], [9.878, 2.739, 23.857], [6.947, 4.061, 19.559], [0.643, 5.688, 13.763], [4.087, 0.901, 15.491], [1.807, 3.542, 11.912], [5.409, 8.035, 16.332], [5.512, 8.432, 14.419], [9.118, 9.101, 16.85], [6.708, 4.566, 10.919], [6.554, 8.814, 18.257], [2.365, 7.054, 14.622], [1.416, 7.254, 18.492], [1.647, 9.099, 16.38], [1.698, 8.115, 12.306], [3.008, 7.123, 16.762], [8.085, 2.994, 17.205], [2.284, 8.913, 19.918], [5.691, 2.258, 15.328], [3.05, 1.897, 11.904], [1.64, 8.969, 14.206], [7.485, 7.256, 14.607], [10.043, 1.45, 12.915], [3.314, 2.153, 14.124], [9.713, 5.5, 15.74]]}, "structure_after_r2SCAN": {"cell_angstrom": [10.5, 10.5, 29.0], "elements": "Si Si Si O O O O O Si O O O O O O O O O Si O Si O O O Si O O O O O Si O Si O O Si Si O Si Si Si O O O Si O O O Si O O Si O Si Si O O O O O O O O Si O O O Si Si O Si Si Hf O O Hf Hf O Hf O O O O O O Hf O Hf O Hf Hf O O Hf Hf O O O O Hf O O Hf O O O O Hf Hf Hf O Hf O O O O O Hf O O O O O Hf O Hf Hf O Hf O O O Hf O Hf O O O O O Hf O O O La Zr O O Zr O O La O O O O La O La O Zr Zr O O O O", "tags": "1010001100100101101101001010101101011000111101100110110100011001010110001221222122211212222212121222111211211122111121211121212211112222212111211111111111111111111111", "positions_angstrom": [[5.154, 9.406, 10.479], [5.356, 6.507, 5.759], [5.498, 1.647, 9.063], [4.18, 5.397, 5.598], [1.628, 4.806, 5.526], [1.114, 8.47, 7.693], [4.775, 2.652, 10.124], [8.073, 5.924, 12.255], [8.049, 5.33, 5.97], [6.78, 2.412, 8.423], [10.413, 7.837, 14.352], [6.089, 2.103, 5.907], [2.906, 4.525, 7.822], [5.069, 1.313, 12.414], [0.042, 10.028, 5.894], [8.665, 3.229, 11.629], [6.551, 4.745, 14.123], [6.75, 5.894, 5.165], [3.099, 5.559, 9.037], [5.852, 9.385, 11.979], [1.043, 8.726, 6.101], [5.568, 8.104, 9.629], [2.514, 9.02, 5.541], [9.442, 9.755, 8.227], [0.584, 1.824, 9.383], [4.476, 9.098, 7.445], [3.546, 9.425, 10.52], [7.927, 3.803, 6.479], [2.112, 0.052, 12.317], [8.487, 1.21, 6.676], [8.406, 4.763, 11.102], [2.01, 1.479, 10.087], [0.017, 8.71, 8.851], [10.26, 5.118, 11.548], [3.513, 2.834, 5.885], [10.39, 1.613, 14.274], [9.044, 1.688, 11.566], [0.571, 7.324, 5.44], [4.574, 1.642, 6.258], [4.758, 7.742, 8.279], [5.194, 4.147, 10.75], [9.752, 1.259, 10.184], [7.722, 0.811, 11.938], [5.784, 0.247, 9.812], [0.358, 5.767, 5.879], [0.466, 3.438, 9.516], [0.858, 9.345, 10.09], [5.62, 6.753, 7.341], [9.351, 6.058, 8.405], [4.469, 5.227, 9.816], [8.761, 5.066, 9.526], [4.083, 9.208, 5.864], [5.479, 6.839, 13.029], [0.951, 4.376, 10.73], [9.804, 0.37, 7.098], [9.726, 7.385, 9.247], [4.896, 7.964, 5.14], [0.142, 5.61, 7.5], [4.504, 1.344, 7.863], [6.507, 10.396, 14.194], [4.394, 3.978, 12.156], [0.369, 1.413, 7.803], [4.37, 0.25, 5.44], [6.908, 6.107, 13.354], [9.456, 5.36, 5.144], [1.876, 5.541, 10.076], [3.315, 7.041, 8.445], [2.048, 9.341, 11.191], [6.331, 0.368, 12.601], [8.207, 6.273, 7.291], [3.06, 4.377, 6.199], [7.349, 2.369, 6.887], [8.958, 7.331, 15.682], [9.791, 5.13, 23.467], [6.294, 7.936, 23.522], [8.127, 5.657, 19.198], [1.045, 9.088, 23.091], [9.793, 10.38, 23.468], [8.042, 3.837, 23.096], [0.986, 0.51, 14.777], [1.043, 7.618, 21.701], [1.041, 5.093, 21.509], [2.792, 5.13, 23.462], [0.167, 3.149, 14.691], [3.773, 9.574, 14.445], [2.793, 1.254, 21.992], [8.006, 6.8, 17.554], [8.045, 9.087, 23.095], [6.29, 2.687, 23.523], [6.292, 1.251, 21.998], [1.042, 3.838, 23.09], [8.04, 2.366, 21.709], [0.282, 1.985, 17.233], [2.794, 6.504, 21.992], [7.279, 1.291, 15.994], [4.551, 10.343, 21.51], [7.905, 0.588, 17.776], [2.794, 7.94, 23.518], [4.548, 5.094, 21.511], [4.543, 3.837, 23.093], [4.08, 5.408, 17.778], [2.852, 6.237, 19.954], [0.969, 1.784, 19.134], [8.044, 7.617, 21.706], [6.252, 1.268, 19.71], [4.449, 3.07, 18.64], [8.042, 5.09, 21.512], [1.047, 5.534, 19.168], [7.916, 2.243, 18.959], [0.097, 10.351, 16.649], [4.546, 7.618, 21.704], [9.791, 1.251, 21.995], [3.525, 4.51, 15.375], [9.104, 1.056, 15.143], [1.267, 4.818, 17.01], [6.256, 6.484, 19.766], [8.042, 10.341, 21.513], [4.798, 3.776, 14.111], [6.292, 5.128, 23.47], [9.837, 6.448, 19.92], [0.733, 10.321, 18.528], [1.881, 3.588, 19.04], [1.041, 10.343, 21.508], [9.957, 3.806, 16.575], [9.796, 7.939, 23.518], [4.5, 0.993, 18.68], [4.547, 9.088, 23.093], [1.041, 2.366, 21.701], [3.032, 3.742, 17.214], [9.538, 4.269, 18.559], [5.519, 0.435, 16.852], [9.638, 1.712, 19.887], [6.294, 6.501, 21.996], [4.544, 2.368, 21.703], [9.792, 6.502, 21.994], [6.293, 10.378, 23.471], [2.794, 10.38, 23.461], [3.152, 1.64, 16.96], [2.791, 2.69, 23.516], [4.274, 9.405, 18.621], [4.923, 4.877, 19.465], [2.776, 1.017, 19.815], [9.793, 2.689, 23.52], [6.842, 4.02, 19.218], [0.829, 5.62, 13.71], [4.025, 0.919, 15.288], [1.79, 3.565, 11.876], [5.461, 8.046, 16.128], [5.511, 8.458, 14.214], [9.035, 9.11, 16.559], [6.725, 4.451, 10.836], [6.583, 8.83, 18.03], [2.476, 7.105, 14.498], [1.316, 7.258, 18.215], [1.613, 9.124, 16.197], [1.804, 8.083, 12.175], [3.094, 7.251, 16.634], [8.004, 2.95, 16.878], [2.185, 8.927, 19.634], [5.636, 2.29, 15.154], [3.049, 1.929, 11.822], [1.662, 8.974, 14.048], [7.465, 7.328, 14.366], [10.141, 1.394, 12.714], [3.255, 2.196, 13.944], [9.632, 5.466, 15.463]]}, "run_times": ["melt and quench of 2 cells with the learned potential PET-MAD, 64 runs (166 atoms): 2,901 to 5,282 s each on 4 vCPUs (AMD EPYC, Intel Xeon).", "r²SCAN relaxation, 128 runs (166 atoms): 140 to 1,942 s each on 16 vCPUs (AMD EPYC, Intel Xeon).", "HSE06 single point, 4 runs (166 atoms): 425 to 568 s each on 16 vCPUs (AMD EPYC)."]}